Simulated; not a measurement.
{"formula": "CoSi2", "space_group": "Fm-3m", "property": "sound speeds, the Debye temperature, and rough estimates of the thermal conductivity", "method": {"name": "Christoffel's equation for sound, starting from the crystal as relaxed in LAK", "program": "VASP 6.6.1", "run_in": "LAK", "by_quantity": ["Debye temperature, longitudinal speed of sound, transverse speed of sound: LAK, from the elastic constants"], "in_general": "The elastic constants, from strained cells in the ground state's own method, give the speeds and the Debye temperature. Cahill's model gives the conductivity of a glass, and Slack's formula a rough one for the crystal, with no scattering calculated and the anharmonicity guessed from Poisson's ratio. In our test on 51 measured crystals, with r²SCAN's elastic constants, Slack's was typically off by a factor of 2.6, either way. The ground state's own program gives the stresses. Our own scripts fit the elastic constants to them, and apply the published formulas."}, "structure": {"cell": {"a": 5.35}, "sites": [["Co", "4a", 0, 0, 0], ["Si", "8c", 0.25, 0.25, 0.25]], "relaxed_in": "LAK", "starting_structure": "a measured one from the Crystallography Open Database"}, "values": {"longitudinal_sound_speed_of_a_polycrystal_in_km/s": 7.47, "shear_sound_speed_of_a_polycrystal_in_km/s": 3.75, "Debye_mean_of_the_sound_speeds_in_km/s": 4.16, "highest_sound_speed_in_any_direction_in_km/s": 7.95, "lowest_sound_speed_in_any_direction_in_km/s": 2.92, "acoustic_impedance_of_a_polycrystal_in_MRayl": 37.3, "Debye_temperature_from_the_elastic_constants_in_K": 530, "least_lattice_thermal_conductivity_at_300_K_by_Cahill's_model_in_W/(m_K)": 1.21, "lattice_thermal_conductivity_at_300_K_by_Slack's_formula_in_W/(m_K)": null}, "notes_on_the_results": {"notes": ["Sound, from the elastic constants by VASP's LAK: in a polycrystal 7.47 km/s lengthwise and 3.75 in shear, from a bulk modulus of 185 GPa, a shear modulus of 70.0 GPa and a density of 4.99 g/cm³. Its acoustic impedance is 37.3 MRayl.", "The three waves' speeds in km/s are 6.96, 4.43 and 4.43 along a. Over all directions they range from 2.92 to 7.95.", "Debye temperature: 530 K, from a mean speed of 4.16 km/s, which is over the single crystal's directions and weights the slowest waves most.", "Cahill's model gives 1.21 W/(m K) at 300 K for the conductivity that its lattice would have as a glass, which is roughly the least that it could have.", "In LAK it is a metal, whose electrons carry and scatter heat, so Slack's estimate is left out."]}, "run_times": {"this_calculation": ["The learned potential PET-OMat, finite-difference Hessian to precondition DFT's relaxation, 2 runs (3 atoms): 7 s each on 4 vCPUs (AMD EPYC).", "VASP, LAK relaxation in a fixed cell for the elastic constants, 2 runs (3 atoms, 20×20×20 k-mesh, 3 steps): 8.2 to 12 min each on 16 vCPUs (AMD EPYC).", "Together these used 5.4 vCPU-hours."]}}